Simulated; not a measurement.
{"formula": "Cs4IrO5", "space_group": "I4", "property": "effective masses", "method": {"name": "r²SCAN without spin–orbit coupling or phonons, as the bare bands' conductivity masses, averaged over each edge's carriers at 300 K", "program": "The DFT code and BoltzTraP2 26.3.1"}, "notes": ["A carrier's mass is the harmonic mean over directions.", "The distance to the next band is the least at one k-point, among the states within 0.1 eV of the edge.", "Spin–orbit coupling on its heavy atoms can change the masses markedly.", "The moments are held in their order, which a real crystal may have lost at 300 K. Another order, even of nearly the same energy, can halve or double a heavy mass.", "The remaining notes are on the crystal's structure and ground state.", "With spin–orbit coupling a gap in r²SCAN is usually too narrow, so it needn't be nearer the real one than the gap without.", "The magnetic orders were compared without spin–orbit coupling, which is strong on Ir, and can change which is lowest.", "r²SCAN can choose the wrong magnetic order, or give one to a crystal that really has none."], "caution": "Some of these results are doubtful; see the notes after them.", "structure": {"cell": {"a": 8.867, "c": 5.894}, "sites": [["Cs", "8c", 0.1045, 0.2991, 0], ["Ir", "2a", 0, 0, 0.4554], ["O", "2a", 0, 0, 0.1421], ["O", "8c", 0.069, 0.2028, 0.5048]], "relaxed_in": "r²SCAN", "starting_structure": "a calculated one from the Alexandria database"}, "values": {"electron_mass_mₑ": 4.5, "electron_masses_by_direction_mₑ": {"in the ab plane": 5.7, "along c": 3.1}, "electron_density_of_states_mass_mₑ": 3.6, "effective_density_of_conduction_states_at_300_K_per_cm3": 1.7e+20, "distance_to_the_next_conduction_band_of_its_spin_eV": 0.03, "hole_mass_mₑ": 31, "hole_masses_by_direction_mₑ": {"in the ab plane": 38, "along c": 23}, "hole_density_of_states_mass_mₑ": 18, "effective_density_of_valence_states_at_300_K_per_cm3": 2e+21, "distance_to_the_next_valence_band_of_its_spin_eV": 0.0}, "ground_state": {"method": "r²SCAN", "program": "dft", "energy_above_hull_meV_per_atom": 35, "magnetic_order": "antiferromagnetic"}, "notes_on_the_results": {"notes": ["The gap of these bands, 1.20 eV, is well under HSE06's, 2.41, so their edges may be other states than the real ones, or have other shapes.", "The magnetic cell is twice as large as the crystal's primitive cell. That folds the bands, so the next band can be the same one, brought from another wavevector.", "The remaining notes are on the crystal's structure and ground state.", "Without a U, the gap in r²SCAN of a compound with moments on an open d shell can be several times too narrow."], "on_the_method": {"known_error": "We have no test on magnets or on bands as narrow as its electrons' and holes', whose masses depend strongly on the functional, and whose real carriers often hop as small polarons."}}, "run_times": {"this_property": ["r²SCAN single point with band energies, 6 runs (20 atoms, 90 k-points, spin-polarised): from 20 s (bands at 1 k-point) to 5.1 min (bands at 320 k-points) on 16 vCPUs (Intel Xeon), summing to 12 min.", "BoltzTraP2, band interpolation and Boltzmann transport (20 atoms, 14 bands, 144 irreducible k-points): 5 s on 4 vCPUs (Intel Xeon).", "Together these used 3.2 vCPU-hours."]}}